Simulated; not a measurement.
{"pair": "K–W", "atomic_numbers": [19, 74], "series": ["Short-range repulsion between K and another atom", "Short-range repulsion between W and another atom"], "about": "The energy of two neutral atoms as they're pushed together, over that of the separate atoms in the same method. It sets how an ion scatters and slows in plasma etching, sputtering and implantation. Each value is that of the lowest electronic state found with the nuclei at rest. A real collision can be too fast to stay in that state, and can eject electrons, and in a solid the neighbours change the last few eV.", "method": "All-electron calculations in PySCF, spin-unrestricted, with scalar relativity (spin-free X2C), Gaussian nuclei, density fitting and no spin–orbit coupling. The basis is Dyall's uncontracted all-electron triple-zeta one, to which we added even-tempered diffuse functions, and d and f functions in its gaps. It has no counterpoise correction. Of the functionals, r²SCAN is the main one, and only ωB97M-V has a term for dispersion.", "search": "At each distance r²SCAN searched the spins and the numbers of filled σ, π, δ and φ orbitals, in the like double-zeta basis, with real orbitals and the symmetry C2v. It moved one electron at a time, tried the neighbouring distances' configurations and orbitals, and tried opposite spins on the two atoms. The other methods ranked up to twelve of its configurations within 2 eV of its lowest, in that basis. Its own lowest few and each of theirs were then run in the triple-zeta basis, where each method gives its lowest. They all start from r²SCAN's orbitals, so they can miss a state that it puts higher or lacks, as where Hartree–Fock would part the two spins further, or slide into another of the same symmetry. No solution's stability was tested, so one may be a saddle point, and too high. For each free atom, up to eight within 2 eV were run in every method. A d-block atom was also run from every high-spin filling of its s and d orbitals, and of their hybrids. Under about 100 eV, Hartree–Fock then made a like search of its own for the pair, and gives the lower of its two results. MP2 and CCSD(T) weren't run on that search's states.", "correlated_methods": "CCSD(T) is unrestricted MP2 in the triple-zeta basis, plus the difference between CCSD(T) and MP2 in the double-zeta one, without its highest empty orbitals. For the pair it's the lowest over the configurations that are lowest in r²SCAN, ωB97M-V or MP2. A run with an amplitude over 0.6 has broken down, and isn't counted, for the pair or for an atom. CCSD(T) also needs the same Hartree–Fock determinant in both bases. So under 100 eV it isn't given where a jump in the difference between their MP2 correlation energies suggests otherwise, as at about 0.2% of points. MP2 and CCSD(T) correlate the outer 35 of the 93 electrons, and are given only at distances where a gap still lies between those and the rest. In MP2 tests of four heavy pairs that freeze shallow shells, that raised the repulsion by up to 4% at 20 to 110 eV, and by up to 16% at a few eV.", "formulas": "ZBL, Kr–C and Molière aren't calculations of this pair. They're the general screened Coulomb formulas that simulators of sputtering and implantation use, with the last two on Firsov's screening length, as in SDTrimSP's manual (Mutzke et al., report IPP 2019-02).", "numerical_checks": "A sample of 89 pairs was searched again, about twice as widely. Atoms with open d shells are the hardest to search, and there is one such atom in 39 of those pairs, and two in 14. Of the sample's 1845 distances, the second search was over 0.05 eV lower at 5 (at worst by 0.08 eV, for Mg–La at 2.2 Å, or 4% of its energy of 2.11 eV), and the first at 4 (at worst by 0.12 eV, for Br–Zr at 2 Å, or 7.1% of its energy of -1.67 eV). At 24 test geometries of 12 pairs, a much finer grid, exact integrals on the same density, and dropping fewer nearly dependent functions each moved r²SCAN's repulsion by at most 0.004 eV, and at most 0.7%.", "lab_check": "This sort of pair hasn't been checked against measurements, which we have only for pairs of noble gases. Pairs of noble gases missed our check against 26 curves of 14 pairs, which were fitted to the scattering of fast beams between 1954 and 1974, and mostly come from one review (Leonas, Sov. Phys. Usp. 15, 266 (1973)). At the middles of those curves, from 0.4 to 78 eV, r²SCAN's closest approach is off by a mean 5.4% (the mark was 5%, the signed mean is +3.7% and the worst 13%), CCSD(T)'s by 5.4% and the ZBL formula's by 9.7%. In its changes between pairs, of a mean 0.61 Å, r²SCAN is off by 21% (the mark was a third), with the right sign in 219 of the 222 over 0.1 Å.", "doubts": ["All the methods lack spin–orbit coupling, which is strong in W. In rough tests of six pairs with W, Pt, Pb or Bi (smeared r²SCAN without spin, in the double-zeta basis), it raised the repulsion by 8 to 48% at 2 to 5 eV, and moved it by up to 5% near 35 eV, and by at most 0.6% over 200 eV. So the last few eV are probably too low, and the free atom's spin needn't be the real one's.", "Some of these results are doubtful; see the notes after them."], "free_atoms_in_r²SCAN": {"K": {"spin": 1, "highest_filled_level_eV": -2.59}, "W": {"spin": 6, "highest_filled_level_eV": -4.3}}, "energies_eV": [{"distance_Å": 0.3, "r²SCAN": 8082.8, "LDA": 8065.6, "PBE0": 8079.0, "ωB97M-V": 8082.6, "Hartree–Fock": 8087.4, "ZBL": 8795.1, "Kr–C": 8221.9, "Molière": 8718.4}, {"distance_Å": 0.35, "r²SCAN": 5399.0, "LDA": 5384.1, "PBE0": 5396.1, "ωB97M-V": 5399.2, "Hartree–Fock": 5404.1, "ZBL": 5905.0, "Kr–C": 5504.3, "Molière": 6104.7}, {"distance_Å": 0.4, "r²SCAN": 3717.3, "LDA": 3704.4, "PBE0": 3714.9, "ωB97M-V": 3717.5, "Hartree–Fock": 3722.4, "ZBL": 4102.7, "Kr–C": 3804.8, "Molière": 4408.4}, {"distance_Å": 0.45, "r²SCAN": 2605.9, "LDA": 2595.1, "PBE0": 2604.2, "ωB97M-V": 2606.0, "Hartree–Fock": 2610.3, "MP2": 2606.3, "CCSD(T)": 2607.1, "ZBL": 2929.6, "Kr–C": 2698.7, "Molière": 3254.1}, {"distance_Å": 0.5, "r²SCAN": 1868.4, "LDA": 1859.3, "PBE0": 1867.4, "ωB97M-V": 1868.6, "Hartree–Fock": 1873.0, "MP2": 1867.7, "CCSD(T)": 1868.8, "ZBL": 2139.2, "Kr–C": 1955.7, "Molière": 2441.2}, {"distance_Å": 0.6, "r²SCAN": 1031.4, "LDA": 1024.1, "PBE0": 1031.1, "ωB97M-V": 1031.8, "Hartree–Fock": 1037.4, "MP2": 1029.8, "CCSD(T)": 1031.5, "ZBL": 1201.8, "Kr–C": 1081.2, "Molière": 1421.5}, {"distance_Å": 0.7, "r²SCAN": 607.6, "LDA": 601.4, "PBE0": 607.7, "ωB97M-V": 608.1, "Hartree–Fock": 614.6, "MP2": 605.8, "CCSD(T)": 607.8, "ZBL": 711.5, "Kr–C": 630.2, "Molière": 854.3}, {"distance_Å": 0.8, "r²SCAN": 366.8, "LDA": 361.4, "PBE0": 367.1, "ωB97M-V": 367.5, "Hartree–Fock": 375.2, "MP2": 364.9, "CCSD(T)": 367.3, "ZBL": 437.9, "Kr–C": 381.8, "Molière": 524.7}, {"distance_Å": 0.9, "r²SCAN": 226.2, "LDA": 221.7, "PBE0": 226.7, "ωB97M-V": 227.4, "Hartree–Fock": 234.9, "MP2": 224.3, "CCSD(T)": 226.9, "ZBL": 277.9, "Kr–C": 238.1, "Molière": 327.5}, {"distance_Å": 1.0, "r²SCAN": 143.9, "LDA": 139.8, "PBE0": 144.4, "ωB97M-V": 144.9, "Hartree–Fock": 151.9, "MP2": 142.1, "CCSD(T)": 144.5, "ZBL": 180.8, "Kr–C": 151.7, "Molière": 207.0}, {"distance_Å": 1.1, "r²SCAN": 93.48, "LDA": 89.85, "PBE0": 93.9, "ωB97M-V": 94.26, "Hartree–Fock": 101.1, "MP2": 91.95, "CCSD(T)": 93.97, "ZBL": 120.3, "Kr–C": 98.18, "Molière": 132.2}, {"distance_Å": 1.2, "r²SCAN": 61.66, "LDA": 58.7, "PBE0": 62.07, "ωB97M-V": 62.46, "Hartree–Fock": 68.72, "MP2": 60.73, "CCSD(T)": 62.39, "ZBL": 81.54, "Kr–C": 64.35, "Molière": 85.09}, {"distance_Å": 1.3, "r²SCAN": 41.21, "LDA": 38.53, "PBE0": 41.57, "ωB97M-V": 41.9, "Hartree–Fock": 47.78, "MP2": 40.51, "CCSD(T)": 41.92, "ZBL": 56.26, "Kr–C": 42.59, "Molière": 55.16}, {"distance_Å": 1.4, "r²SCAN": 27.78, "LDA": 25.35, "PBE0": 28.09, "ωB97M-V": 28.28, "Hartree–Fock": 33.34, "MP2": 27.26, "CCSD(T)": 28.41, "ZBL": 39.45, "Kr–C": 28.41, "Molière": 35.98}, {"distance_Å": 1.5, "r²SCAN": 18.88, "LDA": 16.38, "PBE0": 18.92, "ωB97M-V": 18.96, "Hartree–Fock": 23.38, "MP2": 18.28, "CCSD(T)": 19.19, "ZBL": 28.07, "Kr–C": 19.07, "Molière": 23.58}, {"distance_Å": 1.6, "r²SCAN": 12.77, "LDA": 10.48, "PBE0": 12.77, "ωB97M-V": 12.74, "Hartree–Fock": 16.58, "MP2": 12.33, "CCSD(T)": 12.96, "ZBL": 20.24, "Kr–C": 12.86, "Molière": 15.53}, {"distance_Å": 1.8, "r²SCAN": 5.876, "LDA": 4.263, "PBE0": 5.957, "ωB97M-V": 5.811, "Hartree–Fock": 8.775, "MP2": 5.786, "CCSD(T)": 5.939, "ZBL": 10.9, "Kr–C": 5.931, "Molière": 6.809}, {"distance_Å": 2.0, "r²SCAN": 2.69, "LDA": 1.442, "PBE0": 2.78, "ωB97M-V": 2.528, "Hartree–Fock": 4.993, "MP2": 2.826, "CCSD(T)": 2.667, "ZBL": 6.107, "Kr–C": 2.771, "Molière": 3.023}, {"distance_Å": 2.2, "r²SCAN": 1.097, "LDA": 0.03, "PBE0": 1.161, "ωB97M-V": 0.827, "Hartree–Fock": 2.967, "MP2": 1.315, "CCSD(T)": 0.986, "ZBL": 3.529, "Kr–C": 1.309, "Molière": 1.356}, {"distance_Å": 2.4, "r²SCAN": 0.182, "LDA": -0.785, "PBE0": 0.2, "ωB97M-V": -0.182, "Hartree–Fock": 1.767, "MP2": 0.375, "CCSD(T)": -0.025, "ZBL": 2.089, "Kr–C": 0.623, "Molière": 0.613}, {"distance_Å": 2.6, "r²SCAN": -0.368, "LDA": -1.271, "PBE0": -0.392, "ωB97M-V": -0.795, "Hartree–Fock": 1.015, "MP2": -0.208, "CCSD(T)": -0.647, "ZBL": 1.259, "Kr–C": 0.299, "Molière": 0.279}, {"distance_Å": 2.8, "r²SCAN": -0.679, "LDA": -1.525, "PBE0": -0.731, "ωB97M-V": -1.141, "Hartree–Fock": 0.54, "MP2": -0.529, "CCSD(T)": -0.998, "ZBL": 0.769, "Kr–C": 0.144, "Molière": 0.128}], "closest_approach": {"about": "The turning point of a head-on collision with that energy in the centre-of-mass frame, by interpolating each method's energies.", "values": [{"energy_eV": 1, "distance_Å": {"r²SCAN": 2.217, "LDA": 2.05, "PBE0": 2.227, "ωB97M-V": 2.174, "Hartree–Fock": 2.605, "MP2": 2.257, "CCSD(T)": 2.198, "ZBL": 2.693, "Kr–C": 2.272, "Molière": 2.276}, "formulas'_errors_in_%_of_r²SCAN's_distance": {"ZBL": 21.5, "Kr–C": 2.5, "Molière": 2.7}, "of_the_methods_but_Hartree–Fock": {"spread_in_%_of_r²SCAN's_distance": 9.3, "against_ZBL": "all stop the atoms closer together"}}, {"energy_eV": 3, "distance_Å": {"r²SCAN": 1.973, "LDA": 1.872, "PBE0": 1.981, "ωB97M-V": 1.961, "Hartree–Fock": 2.196, "MP2": 1.983, "CCSD(T)": 1.972, "ZBL": 2.261, "Kr–C": 1.979, "Molière": 2.002}, "formulas'_errors_in_%_of_r²SCAN's_distance": {"ZBL": 14.6, "Kr–C": 0.3, "Molière": 1.5}, "of_the_methods_but_Hartree–Fock": {"spread_in_%_of_r²SCAN's_distance": 5.6, "against_ZBL": "all stop the atoms closer together"}}, {"energy_eV": 10, "distance_Å": {"r²SCAN": 1.663, "LDA": 1.611, "PBE0": 1.664, "ωB97M-V": 1.662, "Hartree–Fock": 1.757, "MP2": 1.654, "CCSD(T)": 1.666, "ZBL": 1.829, "Kr–C": 1.665, "Molière": 1.706}, "formulas'_errors_in_%_of_r²SCAN's_distance": {"ZBL": 10.0, "Kr–C": 0.1, "Molière": 2.6}, "of_the_methods_but_Hartree–Fock": {"spread_in_%_of_r²SCAN's_distance": 3.3, "against_ZBL": "all stop the atoms closer together"}}, {"energy_eV": 30, "distance_Å": {"r²SCAN": 1.38, "LDA": 1.36, "PBE0": 1.383, "ωB97M-V": 1.385, "Hartree–Fock": 1.43, "MP2": 1.376, "CCSD(T)": 1.386, "ZBL": 1.48, "Kr–C": 1.386, "Molière": 1.443}, "formulas'_errors_in_%_of_r²SCAN's_distance": {"ZBL": 7.2, "Kr–C": 0.4, "Molière": 4.5}, "of_the_methods_but_Hartree–Fock": {"spread_in_%_of_r²SCAN's_distance": 1.9, "against_ZBL": "all stop the atoms closer together"}}, {"energy_eV": 100, "distance_Å": {"r²SCAN": 1.084, "LDA": 1.075, "PBE0": 1.085, "ωB97M-V": 1.086, "Hartree–Fock": 1.103, "MP2": 1.08, "CCSD(T)": 1.085, "ZBL": 1.147, "Kr–C": 1.096, "Molière": 1.163}, "formulas'_errors_in_%_of_r²SCAN's_distance": {"ZBL": 5.8, "Kr–C": 1.1, "Molière": 7.3}, "of_the_methods_but_Hartree–Fock": {"spread_in_%_of_r²SCAN's_distance": 1.0, "against_ZBL": "all stop the atoms closer together"}}, {"energy_eV": 300, "distance_Å": {"r²SCAN": 0.841, "LDA": 0.838, "PBE0": 0.841, "ωB97M-V": 0.842, "Hartree–Fock": 0.847, "MP2": 0.84, "CCSD(T)": 0.841, "ZBL": 0.883, "Kr–C": 0.85, "Molière": 0.919}, "formulas'_errors_in_%_of_r²SCAN's_distance": {"ZBL": 5.0, "Kr–C": 1.1, "Molière": 9.3}, "of_the_methods_but_Hartree–Fock": {"spread_in_%_of_r²SCAN's_distance": 0.5, "against_ZBL": "all stop the atoms closer together"}}, {"energy_eV": 1000, "distance_Å": {"r²SCAN": 0.606, "LDA": 0.604, "PBE0": 0.606, "ωB97M-V": 0.606, "Hartree–Fock": 0.607, "MP2": 0.605, "CCSD(T)": 0.606, "ZBL": 0.634, "Kr–C": 0.614, "Molière": 0.669}, "formulas'_errors_in_%_of_r²SCAN's_distance": {"ZBL": 4.7, "Kr–C": 1.4, "Molière": 10.4}, "of_the_methods_but_Hartree–Fock": {"spread_in_%_of_r²SCAN's_distance": 0.2, "against_ZBL": "all stop the atoms closer together"}}, {"energy_eV": 3000, "distance_Å": {"r²SCAN": 0.4298, "LDA": 0.4293, "PBE0": 0.4297, "ωB97M-V": 0.4298, "Hartree–Fock": 0.43, "ZBL": 0.4464, "Kr–C": 0.4342, "Molière": 0.4639}, "formulas'_errors_in_%_of_r²SCAN's_distance": {"ZBL": 3.8, "Kr–C": 1.0, "Molière": 7.9}, "of_the_methods_but_Hartree–Fock": {"spread_in_%_of_r²SCAN's_distance": 0.1, "against_ZBL": "all stop the atoms closer together"}}]}, "momentum_transfer_cross_section": {"about": "The classical scattering integral of 1 − cos θ over the impact area, at that energy in the centre-of-mass frame, by our own quadrature. A calculated curve counts only where it's positive, so the pair's attraction is left out. The nuclear stopping is the energy that the moving atom loses to one at rest, integrated over the impact area, and so is that area times half its loss in a head-on collision. It's for the elements' mean masses, and leaves out electronic stopping.", "values": [{"energy_eV": 100, "area_Å²": {"r²SCAN": 4.29, "LDA": 4.22, "PBE0": 4.3, "ωB97M-V": 4.32, "MP2": 4.26, "CCSD(T)": 4.32, "ZBL": 4.82, "Kr–C": 4.36, "Molière": 4.84}, "formulas'_errors_in_%_of_r²SCAN's_area": {"ZBL": 12.2, "Kr–C": 1.5, "Molière": 12.8}, "nuclear_stopping": {"K on W": {"energy_in_the_laboratory_eV": 121, "eV_Å²": {"r²SCAN": 151.0, "ZBL": 169.0}}, "W on K": {"energy_in_the_laboratory_eV": 570, "eV_Å²": {"r²SCAN": 708.0, "ZBL": 794.0}}}}, {"energy_eV": 300, "area_Å²": {"r²SCAN": 2.64, "LDA": 2.62, "PBE0": 2.65, "ωB97M-V": 2.65, "MP2": 2.63, "CCSD(T)": 2.65, "ZBL": 2.92, "Kr–C": 2.71, "Molière": 3.12}, "formulas'_errors_in_%_of_r²SCAN's_area": {"ZBL": 10.6, "Kr–C": 2.4, "Molière": 18.0}, "nuclear_stopping": {"K on W": {"energy_in_the_laboratory_eV": 364, "eV_Å²": {"r²SCAN": 278.0, "ZBL": 308.0}}, "W on K": {"energy_in_the_laboratory_eV": 1711, "eV_Å²": {"r²SCAN": 1310.0, "ZBL": 1450.0}}}}, {"energy_eV": 1000, "area_Å²": {"r²SCAN": 1.43, "LDA": 1.43, "PBE0": 1.43, "ωB97M-V": 1.43, "MP2": 1.43, "CCSD(T)": 1.43, "ZBL": 1.57, "Kr–C": 1.47, "Molière": 1.74}, "formulas'_errors_in_%_of_r²SCAN's_area": {"ZBL": 9.3, "Kr–C": 2.3, "Molière": 21.2}, "nuclear_stopping": {"K on W": {"energy_in_the_laboratory_eV": 1213, "eV_Å²": {"r²SCAN": 503.0, "ZBL": 550.0}}, "W on K": {"energy_in_the_laboratory_eV": 5702, "eV_Å²": {"r²SCAN": 2360.0, "ZBL": 2580.0}}}}, {"energy_eV": 3000, "area_Å²": {"r²SCAN": 0.744, "LDA": 0.742, "PBE0": 0.744, "ωB97M-V": 0.745, "ZBL": 0.811, "Kr–C": 0.765, "Molière": 0.895}, "formulas'_errors_in_%_of_r²SCAN's_area": {"ZBL": 8.9, "Kr–C": 2.7, "Molière": 20.2}, "nuclear_stopping": {"K on W": {"energy_in_the_laboratory_eV": 3638, "eV_Å²": {"r²SCAN": 783.0, "ZBL": 853.0}}, "W on K": {"energy_in_the_laboratory_eV": 17106, "eV_Å²": {"r²SCAN": 3680.0, "ZBL": 4010.0}}}}]}, "electronic_states": {"about": "In r²SCAN. The screening is the energy as a share of the bare nuclei's repulsion. The spin is the excess of electrons with one spin over those with the other, or 2S. Where S² is well over S(S + 1), the determinant mixes several spin states, and its spin needn't be the true ground state's. Other methods' spins are given where their lowest configuration's differs. A dipole is positive if the second atom's end is. The next configuration's energy is over the lowest's, and is given only where one that was run lies within 1 eV. It has to differ in its numbers of σ, π, δ or φ electrons, or of doubly filled orbitals.", "values": [{"distance_Å": 0.3, "screening": 0.12, "electrons": "33 σ, 40 π, 16 δ, 4 φ", "spin": 1, "S²": 0.76, "highest_filled_level_eV": -5.86, "dipole_D": -0.97, "starts_tried": 7}, {"distance_Å": 0.35, "screening": 0.0933, "electrons": "34 σ, 39 π, 16 δ, 4 φ", "spin": 1, "S²": 0.77, "highest_filled_level_eV": -5.62, "dipole_D": -2.7, "next_configuration_eV": 0.45, "starts_tried": 12}, {"distance_Å": 0.4, "screening": 0.0734, "electrons": "34 σ, 39 π, 16 δ, 4 φ", "spin": 1, "S²": 0.77, "highest_filled_level_eV": -5.27, "dipole_D": -1.8, "starts_tried": 10}, {"distance_Å": 0.45, "screening": 0.0579, "electrons": "34 σ, 39 π, 16 δ, 4 φ", "spin": 1, "S²": 0.76, "highest_filled_level_eV": -5.23, "dipole_D": -1.89, "starts_tried": 9}, {"distance_Å": 0.5, "screening": 0.0461, "electrons": "34 σ, 39 π, 16 δ, 4 φ", "spin": 1, "S²": 0.76, "highest_filled_level_eV": -5.34, "dipole_D": -1.99, "starts_tried": 9}, {"distance_Å": 0.6, "screening": 0.0306, "electrons": "34 σ, 39 π, 16 δ, 4 φ", "spin": 1, "S²": 0.76, "highest_filled_level_eV": -5.72, "dipole_D": -1.7, "next_configuration_eV": 0.23, "starts_tried": 6}, {"distance_Å": 0.7, "screening": 0.021, "electrons": "34 σ, 39 π, 16 δ, 4 φ", "spin": 1, "S²": 0.75, "highest_filled_level_eV": -5.67, "dipole_D": -0.57, "next_configuration_eV": 0.09, "starts_tried": 7}, {"distance_Å": 0.8, "screening": 0.0145, "electrons": "34 σ, 39 π, 16 δ, 4 φ", "spin": 1, "S²": 0.75, "highest_filled_level_eV": -4.96, "dipole_D": 1.03, "starts_tried": 12}, {"distance_Å": 0.9, "screening": 0.0101, "electrons": "35 σ, 38 π, 16 δ, 4 φ", "spin": 3, "S²": 3.75, "highest_filled_level_eV": -4.87, "dipole_D": -0.77, "spin_in_other_methods": {"ωB97M-V": 1}, "next_configuration_eV": 0.56, "starts_tried": 15}, {"distance_Å": 1.0, "screening": 0.00711, "electrons": "36 σ, 37 π, 16 δ, 4 φ", "spin": 1, "S²": 0.76, "highest_filled_level_eV": -4.67, "dipole_D": -0.48, "spin_in_other_methods": {"PBE0": 3, "ωB97M-V": 3, "Hartree–Fock": 3}, "next_configuration_eV": 0.03, "starts_tried": 18}, {"distance_Å": 1.1, "screening": 0.00508, "electrons": "36 σ, 37 π, 16 δ, 4 φ", "spin": 1, "S²": 0.76, "highest_filled_level_eV": -4.36, "dipole_D": 0.1, "spin_in_other_methods": {"Hartree–Fock": 3}, "next_configuration_eV": 0.07, "starts_tried": 18}, {"distance_Å": 1.2, "screening": 0.00365, "electrons": "36 σ, 38 π, 15 δ, 4 φ", "spin": 3, "S²": 3.76, "highest_filled_level_eV": -4.4, "dipole_D": 0.31, "next_configuration_eV": 0.73, "starts_tried": 16}, {"distance_Å": 1.3, "screening": 0.00265, "electrons": "36 σ, 38 π, 15 δ, 4 φ", "spin": 3, "S²": 3.77, "highest_filled_level_eV": -3.67, "dipole_D": 0.02, "next_configuration_eV": 0.78, "starts_tried": 22}, {"distance_Å": 1.4, "screening": 0.00192, "electrons": "36 σ, 38 π, 15 δ, 4 φ", "spin": 3, "S²": 3.77, "highest_filled_level_eV": -3.15, "dipole_D": -0.45, "spin_in_other_methods": {"Hartree–Fock": 5}, "next_configuration_eV": 0.34, "starts_tried": 24}, {"distance_Å": 1.5, "screening": 0.0014, "electrons": "36 σ, 38 π, 15 δ, 4 φ", "spin": 3, "S²": 3.77, "highest_filled_level_eV": -2.78, "dipole_D": -1.01, "spin_in_other_methods": {"Hartree–Fock": 5}, "next_configuration_eV": 0.01, "starts_tried": 21}, {"distance_Å": 1.6, "screening": 0.00101, "electrons": "36 σ, 39 π, 14 δ, 4 φ", "spin": 3, "S²": 3.78, "highest_filled_level_eV": -2.86, "dipole_D": -1.89, "spin_in_other_methods": {"Hartree–Fock": 5}, "next_configuration_eV": 0.16, "starts_tried": 20}, {"distance_Å": 1.8, "screening": 0.000522, "electrons": "37 σ, 38 π, 14 δ, 4 φ", "spin": 5, "S²": 8.79, "highest_filled_level_eV": -3.2, "dipole_D": -5.7, "spin_in_other_methods": {"LDA": 3}, "next_configuration_eV": 0.29, "starts_tried": 20}, {"distance_Å": 2.0, "screening": 0.000266, "electrons": "37 σ, 38 π, 14 δ, 4 φ", "spin": 5, "S²": 8.81, "highest_filled_level_eV": -3.57, "dipole_D": -5.89, "next_configuration_eV": 0.74, "starts_tried": 16}, {"distance_Å": 2.2, "screening": 0.000119, "electrons": "37 σ, 38 π, 14 δ, 4 φ", "spin": 5, "S²": 8.83, "highest_filled_level_eV": -3.4, "dipole_D": -6.08, "starts_tried": 16}, {"distance_Å": 2.4, "screening": 2.15e-05, "electrons": "37 σ, 38 π, 14 δ, 4 φ", "spin": 5, "S²": 8.84, "highest_filled_level_eV": -3.27, "dipole_D": -6.36, "starts_tried": 17}, {"distance_Å": 2.6, "screening": -4.72e-05, "electrons": "37 σ, 38 π, 14 δ, 4 φ", "spin": 5, "S²": 8.84, "highest_filled_level_eV": -3.2, "dipole_D": -6.7, "starts_tried": 17}, {"distance_Å": 2.8, "screening": -9.38e-05, "electrons": "37 σ, 38 π, 14 δ, 4 φ", "spin": 5, "S²": 8.86, "highest_filled_level_eV": -3.16, "dipole_D": -6.93, "next_configuration_eV": 0.96, "starts_tried": 17}]}, "convergence_with_the_basis": [{"distance_Å": 0.45, "r²SCAN_eV": {"double_zeta": 2630.4, "triple_zeta": 2605.9, "quadruple_zeta": 2602.8}, "triple_over_quadruple_in_%": 0.1}, {"distance_Å": 0.8, "r²SCAN_eV": {"double_zeta": 375.8, "triple_zeta": 366.8, "quadruple_zeta": 365.6}, "triple_over_quadruple_in_%": 0.3}, {"distance_Å": 1.4, "r²SCAN_eV": {"double_zeta": 28.75, "triple_zeta": 27.78, "quadruple_zeta": 27.49}, "triple_over_quadruple_in_%": 1.1}, {"distance_Å": 2.0, "r²SCAN_eV": {"double_zeta": 2.806, "triple_zeta": 2.69, "quadruple_zeta": 2.67}, "triple_over_quadruple_in_%": 0.8}], "against_VASP": {"about": "How close VASP's PAW files can come. These are other runs than those above: r²SCAN without spin and with Fermi smearing of 0.3 eV, for the pair and its atoms, so that both codes treat spin and occupations alike. The values are free energies. VASP had its PBE-made files, a cubic box of 11 Å and the stated cutoff. Its error is against PySCF with all electrons, and includes those of its frozen cores, its overlapping spheres, its cutoff and its box, and that of PySCF's basis. The box's reached 3.5% in tests with Cs, at 3 eV. VASP's error is given as a percentage only where the all-electron repulsion is over 3 eV. A null is a run that didn't converge or finish, as VASP's may not where its spheres overlap far.", "values": [{"distance_Å": 1.0, "all_electrons_eV": 141.2, "VASP_eV": {"K_pv and W at 400 eV": 75.08, "K_sv and W_sv at 400 eV": 170.5, "K_sv_GW and W_sv_GW at 900 eV": 155.7}, "error_in_%": {"K_pv and W at 400 eV": -46.8, "K_sv and W_sv at 400 eV": 20.8, "K_sv_GW and W_sv_GW at 900 eV": 10.3}}, {"distance_Å": 1.1, "all_electrons_eV": 90.69, "VASP_eV": {"K_pv and W at 400 eV": 50.86, "K_sv and W_sv at 400 eV": 114.7, "K_sv_GW and W_sv_GW at 900 eV": 101.5}, "error_in_%": {"K_pv and W at 400 eV": -43.9, "K_sv and W_sv at 400 eV": 26.5, "K_sv_GW and W_sv_GW at 900 eV": 11.9}}, {"distance_Å": 1.2, "all_electrons_eV": 59.34, "VASP_eV": {"K_pv and W at 400 eV": 34.59, "K_sv and W_sv at 400 eV": 76.45, "K_sv_GW and W_sv_GW at 900 eV": 65.92}, "error_in_%": {"K_pv and W at 400 eV": -41.7, "K_sv and W_sv at 400 eV": 28.8, "K_sv_GW and W_sv_GW at 900 eV": 11.1}}, {"distance_Å": 1.3, "all_electrons_eV": 39.07, "VASP_eV": {"K_pv and W at 400 eV": 23.58, "K_sv and W_sv at 400 eV": 49.94, "K_sv_GW and W_sv_GW at 900 eV": 42.51}, "error_in_%": {"K_pv and W at 400 eV": -39.6, "K_sv and W_sv at 400 eV": 27.8, "K_sv_GW and W_sv_GW at 900 eV": 8.8}}, {"distance_Å": 1.4, "all_electrons_eV": 25.61, "VASP_eV": {"K_pv and W at 400 eV": 16.09, "K_sv and W_sv at 400 eV": 31.91, "K_sv_GW and W_sv_GW at 900 eV": 27.18}, "error_in_%": {"K_pv and W at 400 eV": -37.2, "K_sv and W_sv at 400 eV": 24.6, "K_sv_GW and W_sv_GW at 900 eV": 6.1}}, {"distance_Å": 1.5, "all_electrons_eV": 16.59, "VASP_eV": {"K_pv and W at 400 eV": 10.93, "K_sv and W_sv at 400 eV": 20.04, "K_sv_GW and W_sv_GW at 900 eV": 17.23}, "error_in_%": {"K_pv and W at 400 eV": -34.1, "K_sv and W_sv at 400 eV": 20.8, "K_sv_GW and W_sv_GW at 900 eV": 3.9}}, {"distance_Å": 1.6, "all_electrons_eV": 10.56, "VASP_eV": {"K_pv and W at 400 eV": 7.382, "K_sv and W_sv at 400 eV": 12.43, "K_sv_GW and W_sv_GW at 900 eV": 10.81}, "error_in_%": {"K_pv and W at 400 eV": -30.1, "K_sv and W_sv at 400 eV": 17.7, "K_sv_GW and W_sv_GW at 900 eV": 2.4}}, {"distance_Å": 1.8, "all_electrons_eV": 3.978, "VASP_eV": {"K_pv and W at 400 eV": 3.256, "K_sv and W_sv at 400 eV": 4.618, "K_sv_GW and W_sv_GW at 900 eV": 4.047}, "error_in_%": {"K_pv and W at 400 eV": -18.2, "K_sv and W_sv at 400 eV": 16.1, "K_sv_GW and W_sv_GW at 900 eV": 1.7}}, {"distance_Å": 2.0, "all_electrons_eV": 1.244, "VASP_eV": {"K_pv and W at 400 eV": 1.266, "K_sv and W_sv at 400 eV": 1.524, "K_sv_GW and W_sv_GW at 900 eV": 1.286}}, {"distance_Å": 2.2, "all_electrons_eV": 0.085, "VASP_eV": {"K_pv and W at 400 eV": 0.232, "K_sv and W_sv at 400 eV": 0.226, "K_sv_GW and W_sv_GW at 900 eV": 0.12}}]}, "notes_on_the_results": {"doubts": ["At 2.2, 2.4, 2.6, 2.8 Å a coupled-cluster amplitude is over 0.25, so one determinant describes the pair poorly, and MP2 and CCSD(T) are less sure there."]}, "run_times": ["a free atom's levels in PySCF, in r²SCAN and then Hartree–Fock, to choose its frozen core, 2 runs (1 atoms): 3 to 18 s each on 16 vCPUs (AMD EPYC).", "all-electron runs of a free atom in PySCF: a search of its configurations in r²SCAN, and then LDA, PBE0, ωB97M-V, Hartree–Fock, MP2 and CCSD(T), 2 runs (1 atoms): 12 to 366 s each on 16 vCPUs (AMD EPYC, Intel Xeon).", "all-electron runs of the pair at each distance in PySCF: a search of its configurations in r²SCAN, and then LDA, PBE0, ωB97M-V, Hartree–Fock, MP2 and CCSD(T) (2 atoms): 6,024 s on 32 vCPUs (AMD EPYC).", "a search of the pair's configurations, in all-electron Hartree–Fock in PySCF (2 atoms): 3,175 s on 16 vCPUs (AMD EPYC).", "all-electron runs of a free atom in PySCF, from each high-spin filling of its s and d orbitals: r²SCAN, LDA, PBE0, ωB97M-V, Hartree–Fock, MP2 and CCSD(T) (1 atoms): 236 s on 16 vCPUs (Intel Xeon).", "all-electron r²SCAN single points without spin in PySCF, of the pair and its atoms (2 atoms): 209 s on 16 vCPUs (AMD EPYC)."]}